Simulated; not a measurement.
{"formula": "MgPtAgIn", "space_group": "F-43m", "property": "optical response and colour of a metal", "method": {"name": "r²SCAN", "program": "dft", "known_error": "In our tests on 21 metals, its reflectance near 633 nm missed the measured one by 4 percentage points in the median, but by 19 to 28 in copper, TiN and AuAl₂, and in an earlier test by 38 in VN."}, "notes": ["The spectrum is that of independent particles, without local fields or spin–orbit coupling. The free electrons' damping isn't calculated, but taken as 0.1 eV. The transitions between bands are smeared by 0.1 eV, and their lifetimes, which would smooth peaks and dips, are left out.", "A reflectance is a flat surface's at normal incidence, and the colour is that of its mirror reflection in daylight. They and ε are means over polarisations. The film is free-standing and has that mean ε, and the sunlight is AM1.5G. The sphere is far smaller than the wavelength, and a value for a range is a mean over photon energy. The dip is the lowest clear local minimum from 390 to 750 nm, and its place is only rough.", "r²SCAN puts the filled d bands of Ag too high, so any transitions from them begin too low, in a true metal by some tenths of an eV.", "The lowest plasmon is taken as the first energy at which ε₁ rises through zero with an ε₂ under 2, or under 5 if that zero is sharp. The strongest peak of energy loss can lie far higher. Over 8 eV ε₁ often grazes zero, so the plasmon can be many eV wide, and another zero could have counted. Its energy hasn't been tested against measurement."], "structure": {"cell": {"a": 6.543}, "sites": [["Mg", "4a", 0, 0, 0], ["Pt", "4c", 0.25, 0.25, 0.25], ["Ag", "4d", 0.75, 0.75, 0.75], ["In", "4b", 0.5, 0.5, 0.5]], "relaxed_in": "r²SCAN", "starting_structure": "a calculated one from the Alexandria database"}, "values": {"unscreened_plasma_energy_of_free_electrons_eV": 7.9, "lowest_plasmon_eV": 11.51, "interband_onset_eV": null, "reflectance_percent": {"450 nm": 49, "550 nm": 35, "633 nm": 72, "650 nm": 76}, "permittivity_at_633_nm": {"ε1": -7.5, "ε2": 4.6}, "dip_in_reflectance": {"wavelength_nm": 540, "reflectance_percent": 34}, "interband_ε2": {"0.5 eV": 32, "0.75 eV": 40, "1 eV": 12, "1.25 eV": 5.7, "1.5 eV": 3.5, "2 eV": 3.9, "3 eV": 14, "5 eV": 5.0}, "plasmonic_quality_−ε1/ε2_at_633_nm": 1.6, "colour_CIELAB": {"L*": 73, "a*": 24, "b*": -3, "C*": 24}, "sunlight_absorbed_by_an_opaque_piece_percent": 26, "daylight_through_a_10_nm_film_percent": 51, "absorption_of_a_small_sphere_in_water_um2_per_um3": {"400 to 700 nm": 24, "700 to 1350 nm": 2.0}, "mean_interband_ε2_from_800_to_2500_nm": 19}, "ground_state": {"method": "r²SCAN", "program": "dft", "energy_above_hull_meV_per_atom": 36, "magnetic_order": "none"}, "notes_on_the_results": {"notes": ["The mean ε₁ first rises through zero at 2.26 eV, but with an ε₂ of 6.4 that is too damped to count as a plasmon. The lowest zero that is sharp, or has little loss, is the plasmon at 11.51 eV.", "Up to 8 eV, the mean ε₂ of the transitions between bands has local peaks of 51 at 0.6 eV, 14 at 2.9 eV and 5.6 at 6.8 eV. It is already over 1 at 0.3 eV, the lowest energy that is looked at, so no onset is given. A clear window, in which it stays under 1 just above the plasmon, is looked for only where the plasmon lies under 5 eV.", "Between 0.5 and 5 eV, a small sphere of it in water absorbs with its most prominent peak at 2.12 eV, where its cross-section for each volume is 46 μm² per μm³ and ε is −3.6 + 5.0i. By 5 eV that cross-section has risen further, to 93. The sphere's plasmon needs ε₁ near −3.5 and a small ε₂."]}, "run_times": {"this_property": ["r²SCAN single point with independent-particle optics (4 atoms, 1,024 k-points, 58 bands, k·p interpolation between the k-points): 20 s on 4 vCPUs (AMD EPYC)."]}}